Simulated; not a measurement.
{"reaction": "ScI2 → ScI + I", "what": "Loss of I from scandium diiodide as a radical, in the gas", "about": "Each species is calculated as one uncharged molecule in vacuum, in its lowest form found, whatever its form in a real solid, liquid or vapour. Molecules are chosen to fill series, and some have never been made.", "series": ["Loss of I from MI2 as a radical, in the gas", "Loss of X from ScX2 as a radical, in the gas", "Loss of I from ScIₙ as a radical, in the gas"], "method": {"program": "The DFT code, in Gaussian basis sets, with all electrons and scalar relativity (X2C).", "structures": "Shapes, conformers and spins were searched with the learned potential OrbMol-v2. The lowest few of each spin were then relaxed in PBE0-D3(BJ), which also gave the harmonic vibrations. That used x2c-TZVPPall on C and H, and the energies' basis on other atoms.", "energies": "Single points on those structures, each with a search for lower electronic states, in x2c-TZVPPall (quadruple zeta from K on) with added diffuse functions, and with no counterpoise correction. Open shells are unrestricted, and so is a singlet where that lowers it. Each species has the spin that is lowest in ωB97M-V, which is the main method. ωB97M(2) is a double hybrid. Its second-order term can fail badly for a partly filled d shell, above all in the first row.", "CCSD(T)": "On restricted Hartree–Fock orbitals, in x2c-TZVPPall, plus MP2's change on going to x2c-QZVPPall with added diffuse functions. Hf to Hg instead have cc-pwCVTZ-PP and cc-pwCVQZ-PP, with core potentials. The valence is correlated, with any shells just under it, and the rest is frozen. It isn't extrapolated to a complete basis. Where CCSD(T)'s reference wasn't Hartree–Fock's lowest determinant, both runs of MP2 kept that reference, by maximum overlap. ", "thermal_terms": "An ideal gas at 1 bar, of rigid rotors with PBE0-D3(BJ)'s unscaled harmonic vibrations. The entropy of modes under about 100 cm⁻¹ is damped by Grimme's formula. Only one conformer counts, so entropies and free energies of floppy molecules are rough. All the methods share these terms, and the spin–orbit shift.", "charges_and_bond_orders": "Intrinsic charges and spin populations come from the DFT code's own form of intrinsic atomic orbitals, and bond orders are Wiberg–Mayer indices in similar orbitals.", "spin_orbit_coupling": "Its shift is that of self-consistent two-component PBE0, in a triple-zeta basis with spin–orbit core potentials on heavy atoms. A light degenerate radical has its first-order lowering instead, and a free F, Cl or Br atom has its hydride's shift plus that lowering (an atom's from the DFT code's built-in PBE atom)."}, "check_against_measurements": "This reaction counts as unchecked, as the check had too few cases like it. On 30 measured transition metals' bond enthalpies (nearly all to F, Cl or methyl, and none of them to Zr or Hf), ωB97M-V is off by a mean of 18 kJ/mol (4.8%), and passes the marks that were set beforehand.", "check_of_the_search": "Of 139 random reactions that were searched again, with 2.5 times the effort and other random starts, 0 of 263 species and 2 of 32 saddles came out over 4 kJ/mol lower. The largest fall in a barrier was 41 kJ/mol (13%). The reaction enthalpies moved by a mean of 0.1 kJ/mol (0.04%). That leaves out 1 whose repeat hadn't ended.", "doubts": ["Some of these results are doubtful; see the notes after them."], "products_less_reactants": {"enthalpy_at_298_K_kJ_per_mol": {"ωB97M-V": 344.6, "PBE0-D3(BJ)": 362.2, "r²SCAN-D4": 359.9, "ωB97M(2)": 365.7, "CCSD(T)": 362.0}, "agreement": "The 5 values agree on its sign. They span 21 kJ/mol, or 6% of ωB97M-V's.", "its_parts_kJ_per_mol": {"ωB97M-V electronic energy": 378.1, "spin–orbit shift": -33.2, "PBE0-D3(BJ) zero-point energy": -1.4, "heating to 298 K": 1.1}, "PBE0-D3(BJ)_entropy_at_298_K_J_per_mol_K": 99, "ωB97M-V_Gibbs_energy_at_1_bar_kJ_per_mol": {"298 K": 315, "500 K": 294, "700 K": 272}, "D3(BJ)_dispersion's_part_of_PBE0's_value_kJ_per_mol": 4.3}, "the_broken_bond_in_PBE0-D3(BJ)": {"ligand": "I", "distances_Å": {"Sc–I": 2.669}, "bond_order": 0.88, "relaxed_force_constant_N_per_m": 122, "ligand's_intrinsic_charge_e": -0.47, "ligand's_Bader_charge_e": -0.7, "electronic_energy_to_part_the_unrelaxed_fragments_kJ_per_mol": 394, "their_relaxation_afterwards_kJ_per_mol": {"the rest": 0, "the ligand": 0}}, "ceilings_on_the_rate": {"method": "A rough ceiling, as no path was searched: the equilibrium constant, times the rate at which the two products would rejoin if every collision of hard spheres 5 Å across did so, and at most kT/h. A barrier to rejoining, a change of spin or the need to line up makes the real rate lower, perhaps by powers of ten. It's the forward rate alone, in the high-pressure limit, so a small molecule at a reactor's pressure can be far slower, and a surface far faster. The rates aren't checked against measurements, and an error of 10 kJ/mol changes one 8-fold at 300 °C. The methods share their entropies, whose error can be tenfold too, and isn't in the spread.", "200 °C": {"log10_of_the_rate_per_s": {"ωB97M-V": -23.1, "PBE0-D3(BJ)": -25.0, "r²SCAN-D4": -24.8, "ωB97M(2)": -25.4, "CCSD(T)": -25.0}, "spread_across_methods_in_powers_of_ten": 2.3, "in_ωB97M-V": {"set_by": "the products' parting", "ΔH_kJ_per_mol": 345, "log10_of_the_prefactor_of_exp(−ΔH/RT)_per_s": 15.0}}, "300 °C": {"log10_of_the_rate_per_s": {"ωB97M-V": -16.4, "PBE0-D3(BJ)": -18.0, "r²SCAN-D4": -17.8, "ωB97M(2)": -18.4, "CCSD(T)": -18.0}, "spread_across_methods_in_powers_of_ten": 1.9, "in_ωB97M-V": {"set_by": "the products' parting", "ΔH_kJ_per_mol": 345, "log10_of_the_prefactor_of_exp(−ΔH/RT)_per_s": 15.0}}, "400 °C": {"log10_of_the_rate_per_s": {"ωB97M-V": -11.8, "PBE0-D3(BJ)": -13.1, "r²SCAN-D4": -13.0, "ωB97M(2)": -13.4, "CCSD(T)": -13.1}, "spread_across_methods_in_powers_of_ten": 1.6, "in_ωB97M-V": {"set_by": "the products' parting", "ΔH_kJ_per_mol": 345, "log10_of_the_prefactor_of_exp(−ΔH/RT)_per_s": 15.0}}}, "species": [{"species": "ScI2", "name": "scandium diiodide", "formula": "I2Sc", "spin": "doublet", "⟨S²⟩_in_ωB97M-V": 0.751, "starts_relaxed": {"by the learned potential": 8, "by DFT, until clearly higher": 3}, "in_PBE0-D3(BJ)": {"bonds_to_the_centre": [{"ligand": "I", "count": 2, "distances_Å": {"Sc–I": 2.669}, "bond_order": 0.88, "relaxed_force_constant_N_per_m": 122, "ligand's_intrinsic_charge_e": -0.47}], "angles_degrees": {"I–Sc–I": [154]}, "centre's_charge_e": {"intrinsic": 0.95, "Bader": 1.41}, "centre's_intrinsic_spin_population": 1.05, "dipole_moment_D": 2.24, "highest_filled_level_eV": -5.7, "orbital_gap_eV": 2.96, "zero_point_energy_kJ_per_mol": 3.0, "entropy_at_298_K_J_per_mol_K": 336, "strongest_harmonic_infrared_bands_[cm⁻¹,km/mol]": [[151, 11], [328, 138]], "atoms_Å": "Sc 0.000 0.000 0.000; I 2.586 0.221 0.626; I -2.256 0.749 -1.215"}}, {"species": "ScI", "name": "scandium monoiodide", "formula": "ISc", "spin": "singlet", "⟨S²⟩_in_ωB97M-V": 0.497, "spins_tried": ["singlet", "triplet"], "electronic_energies_of_other_low_spins_over_this_one_kJ_per_mol": {"triplet": {"ωB97M-V": 1.1, "PBE0-D3(BJ)": -14.1, "r²SCAN-D4": -10.9, "ωB97M(2)": -12.0}}, "starts_relaxed": {"by the learned potential": 18, "by DFT, until clearly higher": 2}, "in_PBE0-D3(BJ)": {"bonds_to_the_centre": [{"ligand": "I", "count": 1, "distances_Å": {"Sc–I": 2.637}, "bond_order": 1.03, "relaxed_force_constant_N_per_m": 135, "ligand's_intrinsic_charge_e": -0.42}], "centre's_charge_e": {"intrinsic": 0.42, "Bader": 0.68}, "centre's_intrinsic_spin_population": 0.0, "dipole_moment_D": 3.99, "highest_filled_level_eV": -4.96, "orbital_gap_eV": 2.73, "zero_point_energy_kJ_per_mol": 1.6, "entropy_at_298_K_J_per_mol_K": 254, "strongest_harmonic_infrared_bands_[cm⁻¹,km/mol]": [[263, 35]], "atoms_Å": "Sc 0.000 0.000 0.000; I -1.434 -2.179 -0.386"}}, {"species": "I", "name": "iodine atom", "formula": "I", "smiles": "[I]", "spin": "doublet", "⟨S²⟩_in_ωB97M-V": 0.753}], "notes_on_the_results": {"doubts": ["In ωB97M-V, ScI is a mixture of spins (⟨S²⟩ is 0.50, against 0.00 for a pure singlet), and its energy isn't corrected for that.", "The methods disagree on the spin of ScI: the triplet is lower in PBE0-D3(BJ) and r²SCAN-D4 and ωB97M(2). Every value is for the singlet.", "The DFT code warned of ScI2 in CCSD(T) (reference not lowest), so that method's value is less sure."]}, "run_times": ["search over shapes, conformers and spins, with the learned potential OrbMol-v2, 2 runs (2 to 3 atoms): 11 to 12 s each on 4 vCPUs (AMD EPYC).", "PBE0-D3(BJ) relaxations and vibrations, in the DFT code, 3 runs (1 to 3 atoms): 6 to 904 s each on 4 vCPUs (AMD EPYC).", "single points in four functionals, with PBE0's charges and bond orders, in the DFT code, 4 runs (1 to 3 atoms): 7 to 235 s each on 4 vCPUs (AMD EPYC).", "PBE0 single points without and with spin–orbit coupling, in the DFT code, 3 runs (1 to 3 atoms): 4 to 195 s each on 4 vCPUs (AMD EPYC).", "CCSD(T) in a triple-zeta basis, and MP2 in a quadruple-zeta one, in the DFT code, 2 runs (3 atoms): 144 to 179 s each on 8 vCPUs (AMD EPYC, Intel Xeon).", "CCSD(T) in a triple-zeta basis, and MP2 in a quadruple-zeta one, in the DFT code, 2 runs (1 to 2 atoms): 5 to 23 s each on 4 vCPUs (AMD EPYC).", "PBE0-D3(BJ) single points of the two unrelaxed fragments, in the DFT code (2 atoms): 35 s on 4 vCPUs (AMD EPYC)."]}